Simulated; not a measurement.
{"formula": "Ca2Pd", "space_group": "I4/mcm", "property": "relaxed structure and formation energy", "method": {"name": "r²SCAN", "program": "dft", "known_error": "On alloys and other crystals with few anions or none in our tests, it missed measured formation enthalpies by 0.05 eV per atom and volumes by 1.5% on average. Its competing phases and elements may have used any of our builds. Put on one zero, their energies agreed within 0.13 meV per atom in nine of ten, but about one magnetic run in fifty ended in another state."}, "notes": ["A learned potential took the relaxation's first steps, and DFT finished it. No distortion of lower symmetry was looked for, except any that an order of spins or orbitals brings, so the crystal may be unstable against one.", "The hull is built from a list of measured and predicted phases of these elements, in the same method. Most of those were relaxed by a learned potential and then loosely by DFT, which in a few left the potential's cell as it was.", "In our tests the cohesive energies of 22 transition metals missed by 0.4 eV per atom on average, and a compound carries its elements' errors in proportion.", "The states at the Fermi level are averaged over about 0.1 eV.", "The formation energy is relative to fcc Ca and fcc Pd (ferromagnetic in r²SCAN, unlike the real metal; the moments lower that metal by about 10 meV per Pd atom)."], "values": {"formation_energy_eV_per_atom": -0.509, "energy_above_hull_meV_per_atom": 33, "cohesive_energy_eV_per_atom": 3.26, "band_gap_eV": 0.0, "states_at_fermi_level_per_eV_per_atom": 0.57, "unenhanced_sommerfeld_coefficient_mJ_per_K2_per_mol_of_atoms": 1.35, "density_g_per_cm3": 3.77, "volume_Å3_per_atom": 27.37, "magnetic_order": "none", "dimensions_of_bonding": 3, "is_polar": false, "nearest_neighbours_Å": {"Ca–Pd": 3.08}, "neighbours": {"Ca": "4 Pd at 3.08 Å and 7 Ca (2 at 3.46, 1 at 3.68 and 4 at 3.74 Å)", "Pd": "8 Ca at 3.08 Å and 2 Pd at 3.17 Å"}, "lowest_mixture_of_other_formulas": [{"formula": "Ca7Pd3", "space_group": "Pnma", "share_of_atoms": 0.667, "formation_energy_eV_per_atom": -0.503, "structure_is_by_analogy": true}, {"formula": "Ca3Pd2", "space_group": "R-3", "share_of_atoms": 0.333, "formation_energy_eV_per_atom": -0.621, "structure_is_from": "the Materials Project"}], "energy_above_that_mixture_meV_per_atom": 33}, "structure": {"cell": {"a": 7.202, "c": 6.33}, "sites": [["Ca", "8h", 0.1808, 0.6808, 0], ["Pd", "4a", 0, 0, 0.25]], "relaxed_in": "r²SCAN", "before_relaxation": {"source": "a calculated one from the Alexandria database", "space_group": "I4/mcm", "cell": {"a": 7.25, "c": 6.286}, "sites": [["Ca", "8h", 0.178, 0.678, 0], ["Pd", "4a", 0, 0, 0.25]]}}, "notes_on_the_results": {"notes": ["Another structure of this formula, one built by analogy with a form of Sr₂Pd, in space group Pnma, lies 5 meV per atom below the crystal, which counts as a tie, and has nearly the same volume.", "No lower state came from starting with parallel or opposed spins."]}, "run_times": {"relaxation_and_ground_state": ["The learned potential PET-MAD, first guess at the structure, which DFT may not use (6 atoms): 15 s on 4 vCPUs (AMD EPYC).", "r²SCAN single point, 11 runs: from 6 s (6 atoms, 192 k-points, light settings) to 26 s (12 atoms, 96 k-points, spin-polarised, light settings) on 4 vCPUs (AMD EPYC), summing to 2.6 min.", "r²SCAN relaxation (6 atoms, 6×6×6 k-mesh, 5 steps): 15 s on 4 vCPUs (AMD EPYC).", "r²SCAN relaxation (6 atoms, 576 k-points, 4 steps): 9 s on 16 vCPUs (AMD EPYC).", "r²SCAN single point with band energies (6 atoms, 256 k-points, bands at 146 k-points): 16 s on 4 vCPUs (AMD EPYC).", "Together these used 16 vCPU-minutes."]}}